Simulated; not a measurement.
{"formula": "SrCa2YAu4", "space_group": "R-3m", "property": "optical response and colour of a metal", "method": {"name": "r²SCAN", "program": "dft", "known_error": "In our tests on 21 metals, its reflectance near 633 nm missed the measured one by 4 percentage points in the median, but by 19 to 28 in copper, TiN and AuAl₂, and in an earlier test by 38 in VN."}, "notes": ["The spectrum is that of independent particles, without local fields or spin–orbit coupling. The free electrons' damping isn't calculated, but taken as 0.1 eV. The transitions between bands are smeared by 0.1 eV, and their lifetimes, which would smooth peaks and dips, are left out.", "A reflectance is a flat surface's at normal incidence, and the colour is that of its mirror reflection in daylight. They and ε are means over polarisations. The film is free-standing and has that mean ε, and the sunlight is AM1.5G. The sphere is far smaller than the wavelength, and a value for a range is a mean over photon energy. The dip is the lowest clear local minimum from 390 to 750 nm, and its place is only rough.", "r²SCAN puts the filled d bands of Au too high, so any transitions from them begin too low, in a true metal by some tenths of an eV.", "The lowest plasmon is taken as the first energy at which ε₁ rises through zero with an ε₂ under 2, or under 5 if that zero is sharp. The strongest peak of energy loss can lie far higher. Over 8 eV ε₁ often grazes zero, so the plasmon can be many eV wide, and another zero could have counted. Its energy hasn't been tested against measurement."], "structure": {"cell": {"a": 5.126, "c": 25.605}, "sites": [["Sr", "3a", 0, 0, 0], ["Ca", "6c", 0, 0, 0.2495], ["Y", "3b", 0, 0, 0.5], ["Au", "6c", 0, 0, 0.1316], ["Au", "6c", 0, 0, 0.3832]], "relaxed_in": "r²SCAN", "starting_structure": "a calculated one from the Alexandria database"}, "values": {"unscreened_plasma_energy_of_free_electrons_eV": 4.88, "least_unscreened_plasma_energy_over_polarisations_eV": 4.44, "polarisation_of_plasmon_and_onset": "across c", "lowest_plasmon_eV": 10.95, "interband_onset_eV": null, "reflectance_percent": {"450 nm": 34, "550 nm": 40, "633 nm": 64, "650 nm": 67}, "permittivity_at_633_nm": {"ε1": -5.4, "ε2": 4.4}, "dip_in_reflectance": {"wavelength_nm": 500, "reflectance_percent": 26}, "interband_ε2": {"0.5 eV": 91, "0.75 eV": 32, "1 eV": 14, "1.25 eV": 8.7, "1.5 eV": 5.0, "2 eV": 4.0, "3 eV": 8.7, "5 eV": 5.3}, "plasmonic_quality_−ε1/ε2_at_633_nm": 1.2, "colour_CIELAB": {"L*": 71, "a*": 19, "b*": 12, "C*": 22}, "sunlight_absorbed_by_an_opaque_piece_percent": 33, "daylight_through_a_10_nm_film_percent": 62, "width_of_hyperbolic_range_eV": 0.0, "absorption_of_a_small_sphere_in_water_um2_per_um3": {"400 to 700 nm": 35, "700 to 1350 nm": 5.4}, "mean_interband_ε2_from_800_to_2500_nm": 24}, "ground_state": {"method": "r²SCAN", "program": "dft", "energy_above_hull_meV_per_atom": 46, "magnetic_order": "none"}, "notes_on_the_results": {"notes": ["The free electrons' plasma energy is 4.88 eV (5.1 across c and 4.4 along c). The plasmon is given for light polarised across c, where the crystal conducts best. That polarisation's ε₁ first rises through zero at 2.43 eV, but with an ε₂ of 4.4 that is too damped to count as a plasmon. With such a loss a zero counts only if its width is under a fifth of its energy, and this one's width is 0.71 eV. The lowest zero that is sharp, or has little loss, is the plasmon at 10.95 eV.", "Up to 8 eV, the mean ε₂ of the transitions between bands has local peaks of 9.3 at 2.9 eV and 5.9 at 5.2 eV. For light polarised across c, the ε₂ of the transitions between bands is already over 1 at 0.3 eV, the lowest energy that is looked at, so no onset is given. A clear window, in which it stays under 1 just above the plasmon, is looked for only where the plasmon lies under 5 eV.", "At 633 nm, depending on the polarisation, it reflects 63% across c and 66% along c, a contrast of 3 points.", "Between 0.5 and 5 eV, a small sphere of it in water absorbs with its most prominent peak at 2.12 eV, where its cross-section for each volume is 54 μm² per μm³ and ε is −3.5 + 4.2i for the polarisation that absorbs most. The sphere's plasmon needs ε₁ near −3.5 and a small ε₂.", "From 5.25 eV to 5.70 eV, ε₁ is negative for one polarisation and positive for another, and that is the widest of several such stretches. But to count as hyperbolic it has to be larger in size than ε₂ in both, and no such range is 0.05 eV wide. Within that stretch it comes nearest at 5.29 eV, where ε is 0.33 + 5.6i across c and −0.33 + 5.8i along c."]}, "run_times": {"this_property": ["r²SCAN single point with independent-particle optics (8 atoms, 338 k-points, 169-point k-mesh for the optics, 135 bands, k·p interpolation between the k-points): 86 s on 4 vCPUs (AMD EPYC)."]}}